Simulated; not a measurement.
{"formula": "Al4V2O9", "space_group": "P-3c1", "property": "magnetic ground state among collinear orders", "method": {"name": "r²SCAN+U (U = 1 eV on V)", "program": "dft", "known_error": "On oxides and halides with a U in our tests, it told rightly whether a magnet has a net moment or is an antiferromagnet in 158 of 184, missed measured ordered moments by 0.3 μB on average, and gave an order to 10 of 11 that really have none. Its competing phases and elements may have used one too. Put on one zero, their energies agreed within 0.13 meV per atom in nine of ten, but about one magnetic run in fifty ended in another state."}, "notes": ["The moments are spins alone, and a site's is that within a sphere whose radius is about 0.4 of its atom's shortest bond.", "In our tests on oxides, the gap in r²SCAN with a U missed measured ones by 0.5 eV on average, and was about as often too wide as too narrow."], "caution": "Some of these results are doubtful; see the notes after them.", "values": {"magnetic_order": "antiferromagnetic", "kind_of_order_is_decided_in_this_method": true, "net_moment_μB_per_formula_unit": 0.0, "site_moments_μB": {"V": [1.53, -1.53]}, "list_of_orders": [{"order": "the ground state's order (spins opposed in none of the V–V pairs at 2.76 Å, none at 3.86 Å and 2/3 at 4.87 Å)", "energy_meV_per_magnetic_atom": -1.9}, {"order": "spins opposed in none of the V–V pairs at 2.76 Å, all at 3.86 Å and 2/3 at 4.87 Å", "energy_meV_per_magnetic_atom": -1.8}, {"order": "parallel spins", "energy_meV_per_magnetic_atom": 0}, {"order": "spins opposed in none of the V–V pairs at 2.76 Å, all at 3.86 Å and none at 4.87 Å", "energy_meV_per_magnetic_atom": 0.1}, {"order": "spins opposed in all of the V–V pairs at 2.76 Å, none at 3.86 Å and 2/3 at 4.87 Å", "energy_meV_per_magnetic_atom": 0.7}]}, "structure": {"cell": {"a": 4.873, "c": 13.247}, "sites": [["Al", "4d", "1/3", "2/3", 0.018], ["Al", "4d", "1/3", "2/3", 0.3158], ["V", "4c", 0, 0, 0.1458], ["O", "6f", 0.3191, 0, 0.25], ["O", "12g", 0.027, 0.3766, 0.9185]], "relaxed_in": "r²SCAN+U (U = 1 eV on V)", "starting_structure": "a calculated one from the Alexandria database"}, "ground_state": {"method": "r²SCAN+U", "program": "dft", "energy_above_hull_meV_per_atom": 36}, "notes_on_the_results": {"notes": ["By their coarse meshes of k-points, the list's energies can be several meV off.", "Spins are parallel out to 3.86 Å, and opposed in 2/3 of the V–V pairs at 4.87 Å and in 2/3 at 5.60 Å. The spins form alternating (100) layers, 4.2 Å apart.", "This is the lowest state found from ten collinear starts. The list's distances and energies, per V, are from rougher runs with fewer k-points, on the structure relaxed from parallel spins. With the full k-points, and relaxed only where that promised a gain, this state lies 1.9 meV per V below parallel spins. Relaxing this order promised next to no gain, so its structure is the one to which the parallel start relaxed. The list leaves out further states, from +0.8 up.", "The electrons with a U may settle in several states, and this is the lowest that a search found in this cell."]}}